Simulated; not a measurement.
{"step": "CH3CH2CH* → CH3CH2C* + H*", "face": "Mo(321)", "about": "Part of a network of reactions for the thermal atomic layer deposition of Mo on itself. The slab was cut from the crystal at rev-vdW-DF2's lattice (a = 3.149 Å), and is 8.2 Å thick, with its lowest 45% of atoms held. It has narrow (110) terraces, between close-packed steps. In rev-vdW-DF2's tests of this slab with Cl, CO and an adatom, a finer k-mesh than the energies' moved an energy of adsorption by up to 0.02 eV (0.9%), a wider cell (where the site was the same) by 0.010 eV (0.5%), and more held layers by 0.007 eV (0.4%), where the percentages are of those energies' mean size.", "method": "Plane-wave PAW DFT in our DFT code. rev-vdW-DF2 made the structures and vibrations, from starts that learned potentials proposed, and r²SCAN+rVV10, optB88-vdW and RPBE are single points on those structures. optB88-vdW is close kin to rev-vdW-DF2, so their agreement shows little, and RPBE has no dispersion, so it binds large fragments too weakly. A star marks what is adsorbed. Each fragment is alone in its cell on a clean face, where a film that grows is crowded and rough. Energies are electronic, with no zero-point energy unless they say so. The slab is Mo66, with its lowest 30 atoms held, in a cell of 1.11 nm² by 25 Å, with a dipole correction. Its k-mesh is 2×2 shifted for structures and 3×3 for energies, which are extrapolated from a Gaussian smearing of 0.2 eV. Each energy had a search for lower electronic states. rev-vdW-DF2's also tested for a magnet, and the other methods have spin only where it found one. Wavenumbers are with the slab held still, so by the reduced mass the stretch of a bond to one of its atoms is too low, by up to about half where that atom is much the lighter. Reactants and products are each at their lowest found, and apart, from runs that aren't among those timed here. Atoms count as bonded within 1.22 times the sum of their covalent radii plus 0.1 Å, and hollows of different stacking aren't told apart.", "search": "The learned potential PET-MAD began 18 scans and 40 guesses with the bonds half made, and refined the lowest, which it also tried at 24 other places. Another learned potential climbed from 32 copies of the lowest tops. DFT tried 3 of the lowest paths, and a lower one may exist. Moves between sites and conformers are taken to be faster than the step. One calculator jumped between all these structures, which is the likely cause of any warning on its trajectory's energy.", "known_errors": ["Against 15 barriers of small molecules on Ru, Rh, Ir and NiAl, derived from measurements (three are those of functionals that match molecular beams, one of them RPBE), the mean absolute error was 0.41 eV (46% of the mean size) in rev-vdW-DF2, 0.50 (55%) in r²SCAN+rVV10, 0.35 (39%) in optB88-vdW and 0.16 (18%) in RPBE. On average rev-vdW-DF2 put the 7 from the gas 0.56 eV (77%) too low, the 5 splittings on the surface 0.29 eV (31%) too low and the 3 recombinations 0.28 eV (22%) too high. In rev-vdW-DF2, 29 differences between them of over 0.2 eV (0.87 on average) were 58% off, and 86% had the right sign. So rev-vdW-DF2 missed our pass mark (0.2 eV and 25%, with differences under 50% off and 85% right in sign). RPBE met it. Trends between faces are barely tested. No measured case had a halogen, a precursor or a large ligand, or was on Mo or a silicide.", "A random 162 steps were searched again on PET-MAD alone, about three times as hard and from another seed. In rev-vdW-DF2 its top was over 0.1 eV lower (about 14% of a typical barrier) in 24, and that much higher in 11. Only 10 of the lower ones were converged saddles that lead to the products, and those were at most 0.5 eV lower.", "As a test of the program alone, VASP made r²SCAN+rVV10 single points on the same structures for 1099 steps of smaller fragments without spin. Its barriers differed from our DFT code's by a mean 0.004 eV (0.6% of their mean size), and by at most 0.03."], "outcome": "The top is a saddle that was converged on DFT's forces, with a negative curvature along its mode. DFT relaxations from its two sides gave the structures before and after it. Those could stop at 0.05 eV/Å, so either may be a shelf and no true minimum.", "top_above_the_reactants_eV": {"rev-vdW-DF2": 0.26, "r²SCAN+rVV10": 0.3, "optB88-vdW": 0.34, "RPBE": 0.44, "range": "0.18 eV, 54% of their mean size (0.08 eV without RPBE)"}, "reaction_energy_eV": {"rev-vdW-DF2": -0.79, "r²SCAN+rVV10": -0.84, "optB88-vdW": -0.78, "RPBE": -0.67, "range": "0.17 eV, 22% of their mean size (0.06 eV without RPBE)", "signs": "agree"}, "rates": {"about": "By transition-state theory, at kT/h over the highest in free energy of the top and the two sides, with no tunnelling, diffusion or count of equivalent paths. Where two fragments meet, a constant is per site, and is to be multiplied by both coverages. The adsorbate's atoms vibrate harmonically on a rigid slab, with imaginary modes and those under 50 cm⁻¹ raised to that, which understates the entropy of what is loosely bound.", "°C": [200, 300, 400], "forward": {"rev-vdW-DF2_zero_point_change_to_the_top_eV": -0.11, "rev-vdW-DF2_prefactor_over_the_top_at_300_°C_per_s": "4.0e+12", "log10_rate_constant_per_s": {"rev-vdW-DF2": [10.9, 11.2, 11.5], "r²SCAN+rVV10": [10.5, 10.9, 11.2], "optB88-vdW": [10.1, 10.6, 10.9], "RPBE": [9.1, 9.7, 10.2], "range": [1.8, 1.5, 1.3], "range_without_RPBE": [0.8, 0.6, 0.6]}}, "backward": {"rev-vdW-DF2_zero_point_change_to_the_top_eV": -0.02, "rev-vdW-DF2_prefactor_over_the_top_at_300_°C_per_s": "5.8e+12", "log10_rate_constant_per_s": {"rev-vdW-DF2": [1.7, 3.6, 5.0], "r²SCAN+rVV10": [0.8, 2.9, 4.4], "optB88-vdW": [1.0, 3.1, 4.5], "RPBE": [1.2, 3.2, 4.7], "range": [0.9, 0.7, 0.6], "range_without_RPBE": [0.9, 0.7, 0.6]}}}, "in_rev-vdW-DF2": {"apart": {"CH3CH2CH*": "C to 3 Mo; H to 1 Mo (×2); C to 1 Mo", "CH3CH2C*": "C to 4 Mo; C to 1 Mo; H to 1 Mo", "H*": "H to 2 Mo"}, "along_the_path": {"before": {"eV_against_the_top_on_the_structures_mesh": -0.01, "parting_C1–H2_Å": 1.26, "bonded": "C to 4 Mo; H to 2 Mo; C to 1 Mo; H to 1 Mo"}, "top": {"eV_against_the_top_on_the_structures_mesh": 0.0, "parting_C1–H2_Å": 1.38, "bonded": "C to 4 Mo; H to 2 Mo; C to 1 Mo; H to 1 Mo"}, "after": {"eV_against_the_top_on_the_structures_mesh": -0.88, "parting_C1–H2_Å": 3.13, "bonded": "C to 4 Mo; H to 3 Mo; C to 1 Mo; H to 1 Mo"}}, "at_the_top": {"bonds_to_the_slab_Å": {"C1–Mo(s)": [2.23, 2.25, 2.26, 2.28], "H2–Mo(s)": [1.91, 2.04], "C3–Mo(s)": [2.56], "H4–Mo(s)": [2.06]}, "own_bonds_Å": {"C1–H2": 1.38, "C1–C3": 1.52, "C3–H4": 1.17, "C3–H5": 1.1, "C3–C6": 1.53, "C6–H7": 1.1, "C6–H8": 1.1, "C6–H9": 1.1}, "bader_charge_e": -0.98, "bader_charges_e": {"C1": -0.83, "H2": -0.12, "C3": 0.01, "H4": -0.09, "H5": 0.03, "C6": 0.02, "H7": -0.01, "H8": 0.01, "H9": 0.01}, "work_function_eV": {"clean": 4.45, "with_it": 4.12}, "d_band_centre_of_the_bonded_atoms_when_clean_eV": -0.2, "largest_move_of_a_slab_atom_Å": 0.14, "wavenumbers_cm-1": "518i 88 115 199 229 260 372 405 499 725 849 896 1026 1040 1046 1249 1265 1348 1412 1426 1453 1461 2262 2890 2931 2968 3008", "structure_Å": "C1 0.00 0.00 0.26; H2 1.33 -0.37 0.26; C3 -0.34 -0.18 1.73; H4 -1.16 -0.99 1.90; H5 0.53 -0.56 2.30; C6 -0.92 1.06 2.41; H7 -1.82 1.42 1.87; H8 -1.20 0.85 3.45; H9 -0.18 1.87 2.40; Mo(s) -1.28 0.71 -1.42; Mo(s) 0.76 -1.24 -1.49; Mo(s) 1.61 1.27 -0.66; Mo(s) -1.22 -1.89 0.04"}}, "run_times": ["a search for a fragment's poses with the learned potential PET-MAD (75 atoms): 278 s on 16 vCPUs (Intel Xeon).", "a search for a step's saddles with the learned potential PET-MAD (75 atoms): 894 s on 16 vCPUs (Intel Xeon).", "rev-vdW-DF2 search for a saddle and its ends in our DFT code, with the learned potential PET-MAD choosing the steps, 2 runs (75 atoms): 139 to 652 s each on 16 vCPUs (AMD EPYC, Intel Xeon).", "rev-vdW-DF2 relaxation of a slab in our DFT code (66 atoms): 29 s on 16 vCPUs (AMD EPYC).", "rev-vdW-DF2 single point on a slab in our DFT code, with a search for lower electronic states, 3 runs (66 to 75 atoms): 16 to 353 s each on 16 vCPUs (AMD EPYC).", "r²SCAN+rVV10 single point on a slab in our DFT code, with a search for lower electronic states, 2 runs (66 to 75 atoms): 117 to 401 s each on 16 vCPUs (AMD EPYC, Intel Xeon).", "optB88-vdW single point on a slab in our DFT code, with a search for lower electronic states, 2 runs (66 to 75 atoms): 36 to 59 s each on 16 vCPUs (AMD EPYC).", "RPBE single point on a slab in our DFT code, with a search for lower electronic states, 2 runs (66 to 75 atoms): 34 to 102 s each on 16 vCPUs (AMD EPYC, Intel Xeon).", "searches for saddles and their ends with a learned potential, and not DFT (75 atoms): 24 s on one shared H100.", "rev-vdW-DF2 force constants of an adsorbate by finite differences in our DFT code, 2 runs (75 atoms): 513 to 1,556 s each on 16 vCPUs (AMD EPYC, Intel Xeon)."]}